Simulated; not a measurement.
{"formula": "Mg3HgSe4", "space_group": "Pmn2_1", "property": "point defect", "of": {"defect": "La on Hg's site"}, "method": {"name": "r²SCAN+rVV10 supercell at one k-point, searched from several starting structures in PBEsol, corrected for its size, and set against HSE06's band edges", "program": "VASP 6.6.1, with our DFT code for the band edges and the permittivity, and pydefect 0.10.1 for the correction", "known_error": "Twenty donors' levels were 0.15 eV from measured ones on average, but the seven deeper than 0.1 eV were 0.4 off and the worst 1.4; formation energies were 0.5 eV off for Schottky and Frenkel pairs, nearly all in halides, and a like calculation of neutral oxygen vacancies was 0.8 eV off."}, "notes": ["Charges from +1 to −1 were calculated, in a supercell of 48 atoms whose images lie 10.1 Å apart. There, at one mean-value k-point, away from Γ, VASP relaxed eight defect structures with PBEsol, and then, with r²SCAN+rVV10, the best at each charge that the defect held. A relaxation stops, often at its first step in the second functional, once it is predicted to gain under 4 meV more in the first or 8 meV in the second, and that gain is counted. One that runs out of steps may have up to 50 meV left. The size correction (after Kumagai and Oba) uses a static permittivity of 8.5 to 9.2 by axis.", "Only the nearest neighbours are listed, so longer bonds may be left out.", "The remaining notes are on the crystal's structure and ground state.", "The gap in r²SCAN+rVV10 is typically 20 to 30% too narrow, by our tests."], "caution": "Some of these results are doubtful; see the notes after them.", "values": {"stable_charges": null, "transition_levels": null, "formation_energy_with_fermi_level_at_valence_band_top_eV": null, "formation_energy_with_fermi_level_in_mid_gap_eV": null}, "structure": {"cell": {"a": 8.466, "b": 7.33, "c": 6.896}, "sites": [["Mg", "2a", 0, 0.1674, 0], ["Mg", "4b", 0.2496, 0.3337, 0.4996], ["Hg", "2a", 0, 0.833, 0.5028], ["Se", "2a", 0, 0.1767, 0.372], ["Se", "2a", 0, 0.8342, 0.8905], ["Se", "4b", 0.2425, 0.3378, 0.8718]], "relaxed_in": "r²SCAN+rVV10", "starting_structure": "a calculated one from the Alexandria database"}, "ground_state": {"method": "r²SCAN+rVV10", "program": "our DFT code", "energy_above_hull_meV_per_atom": 30, "magnetic_order": "none"}, "notes_on_the_results": {"notes": ["The band edges are HSE06's, by our DFT code, 2.6 eV apart. Aligned by the mean electrostatic potential, HSE06's valence-band top lies 0.31 eV below r²SCAN+rVV10's, and its conduction-band bottom 0.17 eV above r²SCAN+rVV10's, whose gap is 2.09 eV with the supercell's settings. These values leave out spin–orbit coupling, which narrows the ground state's gap by 0.10 eV. Unless it is said below, a deep level stays put while those edges move, so its depth changes by that edge's shift.", "The defect's levels aren't settled, since at a charge of −1 the whole cell rearranged. Started from the same rearrangement, the perfect supercell gains nothing that matters in PBEsol, so the rearrangement is the defect's own, and reaches too far for this cell.", "The study goes on without counting those runs of the defect, so none of the numbers below is settled. That leaves no calculated state at a charge of −1, though one there may be stable. It may lie far lower, so any formation energy below may be far too high, and any charge beyond those that were calculated is a guess. As the Fermi level rises through the gap, the defect's charge goes from +1 to 0. (+1/0) lies 2.00 eV above the valence-band top and 0.56 eV below the conduction-band bottom: its electron traps itself on a single Hg (one with 4 Se neighbours). That comes from the closed shell's own orbital, counted from the band edge, which avoids the self-interaction that spreads such a carrier. This level moves with that edge, so HSE06's shift is no part of its depth. In our tests an electron that spreads this far over its neighbours came out up to 1 eV deeper than in HSE06, where that charge often wasn't stable.", "At a charge of +1, it has 5 Se at 2.86 to 3.43 Å, where Hg had 4 Se at 2.67 Å, and lies 0.5 Å off the site. At a charge of 0 the defect has the trapped electron. 41% of its orbital is on one Hg, with 46% in all on four Se nearby. The Hg's 4 bonds to Se, of 2.66 to 2.84 Å, lengthen by between 0.17 and 0.35 Å. The Hg moves 0.37 Å relative to those neighbours.", "Formation energy, not settled: 1.10 eV with the Fermi level in mid-gap (−0.19 eV at the valence-band top and 1.82 eV at the conduction-band bottom), under the conditions of growth that favour the defect most, with chemical potentials, counted from the elements at 0 K, of −5.13 eV for La and 0.00 eV for Hg, in equilibrium with elemental Hg, solid HgSe from the Materials Project and solid La₁₀Se₁₉ from the Materials Project. Where the energy is below zero, the defect would form until it had moved the Fermi level. These energies put the crystal 30 meV per atom above its competing phases of other formulas, which is within the functional's error, so it is taken as level with them, which narrows the chemical potentials' range or fixes them.", "At a charge of 0 the defect can capture a hole from the valence-band top, which frees 2.00 eV. Its luminescence isn't settled, since its levels aren't, so these numbers are only for information. The atoms then move, by 13.1 amu^½ Å in mass-weighted distance, and give 1.00 eV to phonons, so the emission peaks at 1.01 eV. Of that relaxation, 0.11 eV is the correction for the cell's size, mostly for the ions' polarisation beyond it. The motion and its forces are only those within the cell. By the forces that set off that motion, the phonons' mean energy is 16 meV, and so the Huang–Rhys factor is 63. That makes the band 0.30 eV wide at half its height in the cold, and 0.54 eV at 300 K. The two states' parabolas cross 0.26 eV up, which is the classical barrier to capture without light. Any error in HSE06's gap passes into these energies.", "At a charge of −1 at least one starting structure didn't settle, or rearranged the whole cell, and is left out. Where La has a partly filled d or f shell, its levels are less sure, since r²SCAN misplaces such a shell.", "These further numbers aren't settled. A state at a charge of −1 isn't counted, since the whole cell rearranged. If it is counted, then by r²SCAN+rVV10's own states, at +1, 0 and −1, without the trapped one, (+1/−1) lies 0.58 eV below the conduction-band bottom."]}, "run_times": {"this_property": ["Our DFT code, r²SCAN single point, 2 runs (16 atoms): 12 s (24 k-points) and 42 s (96 k-points) on 4 vCPUs (AMD EPYC).", "Our DFT code, r²SCAN single point with band energies (16 atoms, 24 k-points, bands at 54 k-points): 20 s on 16 vCPUs (AMD EPYC).", "Our DFT code, r²SCAN single point with band energies, 2 runs (16 atoms): 24 s (24 k-points, bands at 9 k-points) and 34 s (54 k-points, bands at 4 k-points) on 4 vCPUs (AMD EPYC).", "Our DFT code, HSE06 single point with band energies (16 atoms, 36 k-points, bands at 1 k-point): 3.1 min on 16 vCPUs (AMD EPYC).", "Our DFT code, r²SCAN DFPT Γ-point phonons, permittivity and Born charges with their ground state (16 atoms, 36 k-points, further k-points of its own for the field's response): 2.1 min on 16 vCPUs (AMD EPYC).", "pydefect, finite-size charge corrections, 14 runs: 2 to 3 s each on 4 vCPUs (AMD EPYC), summing to 37 s.", "Its runs, timed or not, include those on the perfect crystal, and any on an element, but not those behind its hull of competing phases."]}}